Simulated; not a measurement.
{"formula": "RbHg2AuCl8", "space_group": "P-1", "property": "Mössbauer parameters", "of": {"nucleus": "197Au"}, "method": {"name": "r²SCAN+rVV10", "program": "dft", "known_error": "Those of linear gold(I) were 11 to 38% too small, and those of square-planar gold(III) up to 1.9 mm/s off, most of all where the measured one is near zero."}, "notes": ["Spin–orbit coupling is left out, which can move the gradients at and beside Hg and Au. In our tests it moved some heavy elements' by next to nothing, and Bi's in Bi₂Se₃ by over half.", "The remaining notes are on the crystal's structure and ground state.", "In our tests on compounds of Rh, Ir, Pd, Pt or Au with oxygen or a halogen, the gap in r²SCAN+rVV10 was typically 30 to 50% narrower than HSE06's, which may itself be too wide."], "structure": {"cell": {"a": 6.462, "b": 6.827, "c": 8.661, "alpha": 82.06, "beta": 82.91, "gamma": 70.1}, "sites": [["Rb", "1a", 0, 0, 0], ["Hg", "2i", 0.4737, 0.4939, 0.7283], ["Au", "1b", 0, 0, 0.5], ["Cl", "2i", 0.0313, 0.7449, 0.3408], ["Cl", "2i", -0.0251, 0.7635, 0.7141], ["Cl", "2i", 0.48, 0.2501, 0.4668], ["Cl", "2i", 0.4244, 0.2741, 0.9495]], "relaxed_in": "r²SCAN+rVV10", "starting_structure": "a calculated one from the Alexandria database"}, "values": {"sites": {"Au": {"isomer_shift_mm_per_s": null, "quadrupole_splitting_mm_per_s": -0.84, "Vzz_1e21_V_per_m2": -7.86, "asymmetry": 0.26, "Vzz_axis": "at 88° to its shortest bond (to Cl)"}}}, "ground_state": {"method": "r²SCAN+rVV10", "program": "dft", "energy_above_hull_meV_per_atom": 52, "magnetic_order": "none"}, "notes_on_the_results": {"notes": ["The parameters are for atoms at rest. Velocities are for the γ ray of 77.3 keV. The splitting has the sign of eQVzz, for the ground level's tabulated quadrupole moment Q of +547 mb (Stone, IAEA, INDC(NDS)-0833, 2021).", "At Au the isomer shift comes out as +0.07 mm/s.", "By Löwdin's projections in the DFT code, Au's d orbitals hold 9.23 electrons, and dxy + dx²−y² − (dxz + dyz)/2 − dz² is −0.62, with z along the axis of Vzz. These counts move charge from anions to cations, so they compare only between sites with like neighbours, and to about 0.03 electron. A positive imbalance makes Vzz more positive, but uneven p orbitals, which aren't counted, often outweigh it.", "The isomer shift is against a source in Pt, from the density at the nucleus by a straight line that is fitted to the measured shifts of 12 sites. It misses those by nearly a fifth of their range, so the shift isn't given as a value."]}, "run_times": {"this_property": ["r²SCAN+rVV10 single point with electric field gradients (12 atoms, 120 k-points): 62 s on 4 vCPUs (Intel Xeon).", "r²SCAN+rVV10 single point (12 atoms, 120 k-points): 23 s on 16 vCPUs (Intel Xeon).", "Together these used 10 vCPU-minutes."]}}